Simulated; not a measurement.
{"series": "Loss of NMe2 from Hf(NMe2)ₙ as a radical, in the gas", "what_changes": "the number of ligands, n", "about": "These values are gathered from the members' own records, and the series may have further members that aren't given here. A pair of members is compared in the methods that have both. The methods disagree on it if two put it in opposite orders, each by more than any stated margin, and it's otherwise too close to tell if one is within that margin. Signs are counted likewise. A percentage is null where the mean size is within the margin. Agreement between methods doesn't show that they're right.", "quantities": [{"quantity": "the reaction's enthalpy at 298 K, in kJ/mol", "methods_and_checks": ["Single points, in Gaussian bases, on PBE0-D3(BJ) structures, with shared vibrational and spin–orbit terms. CCSD(T) is in a triple-zeta basis, with MP2's correction to quadruple zeta. A member may never have been made. The check that follows covers only the members that are marked as within it. On 30 measured transition metals' bond enthalpies (nearly all to F, Cl or methyl, and none of them to Zr or Hf), ωB97M-V is off by a mean of 18 kJ/mol (4.8%), and passes the marks that were set beforehand."], "members": [{"member": "Hf(NMe2)4", "ωB97M-V": 394.5, "PBE0-D3(BJ)": 374.2, "r²SCAN-D4": 362.5, "ωB97M(2)": 398.0, "CCSD(T)": 396.3}, {"member": "Hf(NMe2)3", "ωB97M-V": 347.0, "PBE0-D3(BJ)": 356.1, "r²SCAN-D4": 358.3, "ωB97M(2)": 358.8, "CCSD(T)": 352.0}, {"member": "Hf(NMe2)2", "ωB97M-V": 382.4, "PBE0-D3(BJ)": 377.6, "r²SCAN-D4": 378.4, "ωB97M(2)": 402.4, "CCSD(T)": 403.0}, {"member": "Hf(NMe2)", "note": "Hf has a degenerate ground state, whose spin–orbit lowering (about 37 kJ/mol to first order) is treated only roughly, and may be missed in part or wholly. Every method shares that error.", "ωB97M-V": 335.8, "PBE0-D3(BJ)": 337.4, "r²SCAN-D4": 334.0, "ωB97M(2)": 353.1, "CCSD(T)": 353.9}], "agreement": {"margin": 4.0, "all methods": {"on_each_member's_sign": {"agree": 4, "disagree": 0}, "on_each_pair's_order": {"agree": 4, "disagree": 1, "too_close_to_tell": 1}}, "PBE0-D3(BJ) against ωB97M-V": {"on_each_member's_sign": {"agree": 4, "disagree": 0}, "on_each_pair's_order": {"agree": 5, "disagree": 0, "too_close_to_tell": 1}, "mean_difference": -3.6, "mean_absolute_difference_as_percent_of_the_mean_size": 2.5, "mean_absolute_difference_in_changes_between_members_as_percent_of_their_mean_size": 44.7}, "r²SCAN-D4 against ωB97M-V": {"on_each_member's_sign": {"agree": 4, "disagree": 0}, "on_each_pair's_order": {"agree": 5, "disagree": 1}, "mean_difference": -6.62, "mean_absolute_difference_as_percent_of_the_mean_size": 3.4, "mean_absolute_difference_in_changes_between_members_as_percent_of_their_mean_size": 62.5}, "ωB97M(2) against ωB97M-V": {"on_each_member's_sign": {"agree": 4, "disagree": 0}, "on_each_pair's_order": {"agree": 5, "disagree": 1}, "mean_difference": 13.2, "mean_absolute_difference_as_percent_of_the_mean_size": 3.6, "mean_absolute_difference_in_changes_between_members_as_percent_of_their_mean_size": 26.0}, "CCSD(T) against ωB97M-V": {"on_each_member's_sign": {"agree": 4, "disagree": 0}, "on_each_pair's_order": {"agree": 4, "disagree": 1, "too_close_to_tell": 1}, "mean_difference": 11.4, "mean_absolute_difference_as_percent_of_the_mean_size": 3.1, "mean_absolute_difference_in_changes_between_members_as_percent_of_their_mean_size": 32.9}}}, {"quantity": "the length of the bond that breaks, in Å", "methods_and_checks": ["Relaxed in PBE0-D3(BJ), in the DFT code. On 33 measured gas-phase bond lengths, PBE0-D3(BJ) is off by a mean of 0.009 Å (0.5%), and passes the marks that were set beforehand."], "members": [{"member": "Hf(NMe2)4", "PBE0-D3(BJ)": 2.037}, {"member": "Hf(NMe2)3", "PBE0-D3(BJ)": 2.024}, {"member": "Hf(NMe2)2", "PBE0-D3(BJ)": 1.986}, {"member": "Hf(NMe2)", "PBE0-D3(BJ)": 1.968}]}]}